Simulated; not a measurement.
{"formula": "Tb3WO6(BO3)", "space_group": "P6_3", "property": "point defect", "of": {"defect": "O vacancy", "site": ["O", "6c", 0.1977, 0.7315, 0.6653]}, "method": {"name": "DD-RSH-CAM supercell at one k-point, with the atoms held where r²SCAN left them after a search in PBEsol, and corrected for its size", "program": "VASP 6.6.1, with our DFT code for the band gap and the permittivities, and pydefect 0.10.1 for the correction", "known_error": "Seven anion vacancies' levels were 0.2 eV from measured ones on average."}, "notes": ["The remaining notes are on the crystal's structure and ground state.", "Tb is calculated as trivalent, with its 4f electrons held in the core, so their moment and levels are left out. Its PAW file is pslibrary's, regenerated with an added f projector that was set by agreement with VASP.", "Tb's filled 4f level can really lie above the anions' bands, and narrow the gap greatly.", "The gap in r²SCAN is usually too narrow, unless a real 4f level lies inside it.", "The ground state's values with spin–orbit coupling are our DFT code's without it, plus the changes that VASP finds in r²SCAN, since our DFT code can't add it with our PAW files that hold 4f electrons in the core."], "caution": "Some of these results are doubtful; see the notes after them.", "values": {"host_band_gap_eV": 6.19, "stable_charges": [2, 1, 0], "further_charges_may_be_stable": true, "transition_levels": [{"charges": "+2/+1", "above_valence_band_eV": 4.41, "below_conduction_band_eV": 1.77}, {"charges": "+1/0", "above_valence_band_eV": 4.63, "below_conduction_band_eV": 1.56}]}, "structure": {"cell": {"a": 8.478, "c": 5.363}, "sites": [["Tb", "6c", 0.0833, 0.358, 0], ["W", "2b", "1/3", "2/3", 0.458], ["B", "2a", 0, 0, 0.3368], ["O", "6c", 0.0523, 0.181, 0.3462], ["O", "6c", 0.1337, 0.619, 0.2245], ["O", "6c", 0.1977, 0.7315, 0.6653]], "relaxed_in": "r²SCAN", "starting_structure": "a calculated one from the Materials Project"}, "ground_state": {"method": "r²SCAN", "program": "our DFT code", "energy_above_hull_meV_per_atom": 3, "magnetic_order_without_4f_moments": "none"}, "notes_on_the_results": {"notes": ["Charges from +2 to 0 were calculated, in a supercell of 84 atoms whose images lie 10.0 Å apart. There, at one mean-value k-point, away from Γ, VASP relaxed eight defect structures with PBEsol, and then, with r²SCAN, the best at each charge that the defect held. A relaxation stops, often at its first step in the second functional, once it is predicted to gain under 4 meV more in the first or 8 meV in the second, and that gain is counted. One that runs out of steps may have up to 50 meV left. The size correction (after Kumagai and Oba) uses a static permittivity of 14.2 to 15.8 by axis. Of three sites it is on the one that is lowest at a charge of +2, by 0.59 and 1.41 eV in PBEsol. Its other charges were started only there, and on another site its levels may differ.", "VASP then ran DD-RSH-CAM on three of the defect's structures and on the perfect cell, with the atoms held. Those are the states that were stable in r²SCAN or might become so, and the hybrid hasn't tested any other charge. The valence-band top is the perfect cell's highest level, moved by r²SCAN's step from its k-point to the true top, and the gap of 6.2 eV is DD-RSH-CAM's by our DFT code. These values leave out spin–orbit coupling, which narrows the ground state's gap by 0.06 eV. The 4f electrons of Tb are held in the core, so any band edge, level or trapping that they would bring is left out. DD-RSH-CAM's share of exact exchange falls from 100% at short range to 24% at long range, which is the inverse of the crystal's electronic permittivity, and is half way between at 0.3 Å. Where a band edge is made of d levels whose shell isn't full, DD-RSH-CAM's gap can be far too wide: by 1 to 3 eV in the monoxides from MnO to NiO (Liu et al., 2020, J. Phys.: Condens. Matter 32, 015502). In our tests it is 0.7 eV too wide in TiO₂, whose shell is empty, and in LiCoO₂, whose cobalt has no moment, it is 6.5 eV where HSE06 gives 4.2.", "As the Fermi level rises through the gap, the defect's charge goes from +2 to +1, then 0. (+2/+1) lies 4.41 eV above the valence-band top and 1.77 eV below the conduction-band bottom. (+1/0) lies 4.63 eV above the valence-band top and 1.56 eV below the conduction-band bottom. No negative state was found to be stable in the gap.", "Counting from the valence-band top, the study from r²SCAN's energies, in HSE06's gap of 4.9 eV, has (+2/+1) at 3.52 eV; (+1/0) at 3.77 eV. That puts (+2/+1) 1.35 eV and (+1/0) 1.09 eV below HSE06's conduction-band bottom.", "At a charge of +2, its nearest W (at first 1.87 Å away) moves about 0.3 Å outwards, and its nearest Tb (at first 2.26 Å away) moves about 0.1 Å outwards. At a charge of +1, with one unpaired electron and 75% of the atoms' spin on one W, its nearest W (at first 1.87 Å away) moves about 0.15 Å outwards, and its nearest Tb (at first 2.26 Å away) moves about 0.05 Å outwards. At a charge of 0, its nearest W (at first 1.87 Å away) moves by under 0.05 Å on average, and its nearest Tb (at first 2.26 Å away) moves about 0.05 Å inwards.", "At a charge of +1, DD-RSH-CAM leaves a force of 0.9 eV/Å, net of any in the perfect cell, on an atom, so that state might gain up to some tenths of an eV by relaxing.", "No run was made at a negative charge, since the search stops where PBEsol shows no level of the defect's own for more electrons, so such a state isn't ruled out.", "The charge +1 is stable by only 0.11 eV, which is within this method's error, so it may not be stable at all."]}, "run_times": {"this_property": ["Our DFT code, r²SCAN DFPT permittivity and Born charges with their ground state (28 atoms, 45 k-points): 2.3 min on 16 vCPUs (AMD EPYC).", "Our DFT code, RPA@r²SCAN dielectric matrix at one q-point with its ground state (28 atoms, 2 k-points, 1,393 empty bands, 150 eV screening cutoff): 44 s on 16 vCPUs (Intel Xeon).", "Our DFT code, DD-RSH-CAM single point (28 atoms, 36 k-points): 63 s on 16 vCPUs (AMD EPYC).", "Our DFT code, DD-RSH-CAM's screened stand-in single point with band energies (28 atoms, 36 k-points, bands at 2 k-points): 5.8 min on 16 vCPUs (Intel Xeon).", "Our DFT code, r²SCAN single point (28 atoms, 45 k-points): 21 s on 4 vCPUs (AMD EPYC).", "Our DFT code, HSE06 single point with band energies (28 atoms, 36 k-points, bands at 2 k-points): 3.3 min on 16 vCPUs (Intel Xeon).", "Our DFT code, r²SCAN single point with band energies (28 atoms, 96 k-points, bands at 4 k-points): 22 s on 4 vCPUs (Intel Xeon).", "Our DFT code, r²SCAN DFPT Γ-point phonons, permittivity and Born charges with their ground state (28 atoms, 45 k-points): 39 min on 4 vCPUs (AMD EPYC 9R45).", "pydefect, finite-size charge corrections, 10 runs: 2 to 4 s each on 4 vCPUs, summing to 27 s.", "Its runs, timed or not, include those on the perfect crystal, and the semilocal search for the defect's structures."]}}